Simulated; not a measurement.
{"title": "The resistivity that dilute O adds to AuAl2", "method": "Plane-wave PAW DFT in our DFT code, at 570 eV with a Fermi–Dirac smearing of 0.1 eV. In a small cell of 81 sites, r²SCAN relaxed each defect from one or more shaken starts with no symmetry, and the lowest end was searched for lower electronic and magnetic states in each functional but LAK, which is run without spin, and only where r²SCAN finds no moment. A moment that gains under 0.01 eV is dropped. That form, and up to two within 0.2 eV of it, were then relaxed with their symmetry held in a large cell of 192 sites at the crystal's own lattice, which chose between them. The resistivity is that of a lone defect in the infinite metal, to all orders in the large cell's self-consistent potential (on 3×3×3 k-points), and is averaged over its equivalent sites and orientations. One at.% is one defect for each 100 of the crystal's atoms. At the Al site, a separate search in that small cell began with the guest in holes beside the empty site, or in the place of an unlike neighbour that had moved onto it. A few of its lowest new ends were further starts, and were ranked in the large cell too. One is taken if it's lower by about 0.02 eV or more. At the Al site, a lower form of another sort, with the guest well off that site or a host atom off its own, is given separately, as a pair. Its gain is from the final runs, while the energies of the next lowest ends are the relaxations', so the two can differ. PBEsol, RPBE and LAK take the same structure, scaled to their own volume of the crystal. It's the cold, dilute limit, with no phonons, clusters or Kondo effect, and with no spin–orbit coupling unless that is named.", "our tests": "In our r²SCAN tests on about ten symmetric defects in six good metals, a denser mesh or a smearing of 0.04 eV changed the resistivity by at most 2%, and a cell of half the size by at most 4% (or 5% for one very weak scatterer). On 28 impurities' places, about twice as many fresh starts of the same kinds found nothing lower by more than about 0.01 eV, but other kinds of start often did. The functionals' spread is no bound on the error. Every guest between the sites also had a separate search, which began with it in a host atom's place. That found a lower form for about one in twelve, all in compounds, and their records give that form or tell of it. About half of all the guests between the sites also had a wider search in VASP, which led to a form lower than ours for about 4% of them, so some of the rest probably have one too. Where H, B, C, N, O, F, P, S, Cl or Ar stands for a host atom, it was also searched from farther off that site. That found a lower form or pair at about one site in five, as their records say. Other guests had that search only in a few roomy hosts. About 600 of the searched sites also had a wider search in VASP, which led to a still lower form or pair at about 4% of them, so some of the rest probably have one too.", "lab check": "This method passed its lab check on elemental metals. The main method differed from the measured residual resistivities of 67 solutes and vacancies, in 12 elemental metals, by 30% on average, where our limit for passing is 35%. The 6 vacancies were off by a factor of 1.6 on average (5 too high), and the 12 solutes in cobalt by a factor of 1.6 on average (11 too low). The worst was a magnetic solute, too low by a factor of 4.9 in r²SCAN, but within a quarter in three other functionals. The main method differed from 6 less certain values, among them Ru's only two, by a factor of 2.3 on average. We found no measurement for Rh, Ir or a compound.", "host": {"formula": "AuAl2", "structure": "fluorite", "space group": "Fm-3m (225)", "a, b and c in r²SCAN, Å": [6.012, 6.012, 6.012]}, "defects": [{"defect": "O between the sites", "the added resistivity in the dilute limit, in µΩ·cm per at.%, as a mean over directions": {"r²SCAN": 12.0, "PBEsol": 11.6, "RPBE": 11.5, "LAK": 12.1}, "the methods' range, as % of their mean": 5, "that resistivity from the small cell, in r²SCAN": {"relaxed": 12.2, "relaxed, with spin–orbit coupling": 14.9}, "the relaxed defect, in r²SCAN": {"nearest atoms' distances from it, Å (and those of their sites in the perfect crystal)": ["2 Al at 1.73 (1.52)"], "largest move of a host atom, Å": 0.33, "swelling of the crystal at a fixed number of sites, Å³, from the stress": 13.5, "Bader charge, e": -1.6, "host atoms' median Bader charges, e": {"Al": 1.91, "Au": -3.83}}, "search": {"starts": 7, "of which ended in this form": 4, "next lowest ends, in r²SCAN": [{"eV higher, in the small cell": 0.23, "nearest atoms": {"Al": 3}, "shortest distance, Å": 1.79}]}, "doubts": ["Some of these results are doubtful; see the notes after them."], "notes_on_the_results": {"doubts": ["Spin–orbit coupling, which these values lack, raises the small cell's by 22%."]}}, {"defect": "O beside a vacancy on the Al site", "the added resistivity in the dilute limit, in µΩ·cm per at.%, as a mean over directions": {"r²SCAN": 18.0, "PBEsol": 17.4, "RPBE": 17.3, "LAK": 18.1}, "the methods' range, as % of their mean": 5, "that resistivity from the small cell, in r²SCAN": {"relaxed": 18.3, "with the host's atoms left on their sites": 15.4, "relaxed, with spin–orbit coupling": 22.8}, "the relaxed defect, in r²SCAN": {"nearest atoms' distances from it, Å (and those of their sites in the perfect crystal)": ["1 Al at 1.78 (1.95)", "1 Al at 1.79 (2.62)"], "largest move of a host atom, Å": 0.86, "distance from the site's middle, Å": 1.47, "swelling of the crystal at a fixed number of sites, Å³, from the stress": 5.9, "Bader charge, e": -1.56, "host atoms' median Bader charges, e": {"Al": 1.91, "Au": -3.81}}, "search": {"starts": 6, "of which ended in this form": 3, "next lowest ends, in r²SCAN": [{"eV higher, in the small cell": 0.47, "nearest atoms": {"Al": 1}, "shortest distance, Å": 1.73}]}, "doubts": ["Some of these results are doubtful; see the notes after them."], "notes_on_the_results": {"doubts": ["A host atom has moved 0.86 Å from its site, so the name says only how the defect began, and the method is less reliable for it.", "Spin–orbit coupling, which these values lack, raises the small cell's by 25%.", "In r²SCAN it's only metastable, since the same atoms are 1.08 eV lower as a pair: O at a vacancy of Au, near Au on the Al site."]}}, {"defect": "O bound to a vacancy on the Au site", "the added resistivity in the dilute limit, in µΩ·cm per at.%, as a mean over directions": {"r²SCAN": 15.2, "PBEsol": 14.8, "RPBE": 14.6, "LAK": 15.1}, "the methods' range, as % of their mean": 4, "that resistivity from the small cell, in r²SCAN": {"relaxed": 15.2, "with the host's atoms left on their sites": 15.3, "relaxed, with spin–orbit coupling": 18.4}, "the relaxed defect, in r²SCAN": {"nearest atoms' distances from it, Å (and those of their sites in the perfect crystal)": ["1 Al at 1.82 (1.61)", "2 Al at 1.87 (2.21)"], "largest move of a host atom, Å": 0.34, "distance from the site's middle, Å": 1.36, "swelling of the crystal at a fixed number of sites, Å³, from the stress": -4.6, "Bader charge, e": -1.84, "host atoms' median Bader charges, e": {"Al": 1.91, "Au": -3.82}}, "search": {"starts": 6, "of which ended in this form": 4, "next lowest ends, in r²SCAN": [{"eV higher, in the small cell": 0.53, "nearest atoms": {"Al": 3}, "shortest distance, Å": 1.77}]}, "doubts": ["Some of these results are doubtful; see the notes after them."], "notes_on_the_results": {"doubts": ["Spin–orbit coupling, which these values lack, raises the small cell's by 21%."]}}], "lower pairs": [{"defect": "O at a vacancy of Au, near Au on the Al site", "the added resistivity in the dilute limit, in µΩ·cm per at.%, as a mean over directions": {"r²SCAN": 19.1, "PBEsol": 18.5, "RPBE": 18.2, "LAK": 19.3}, "the methods' range, as % of their mean": 6, "its energy less that of O beside a vacancy on the Al site, which has the same atoms, eV": {"r²SCAN": -1.08, "PBEsol": -1.12, "RPBE": -0.9}, "that resistivity from the small cell, in r²SCAN": {"relaxed": 19.3, "relaxed, with spin–orbit coupling": 23.6}, "the relaxed defect, in r²SCAN": {"nearest atoms' distances from it, Å (and those of their sites in the perfect crystal)": ["1 Al at 1.81 (1.56)", "2 Al at 1.87 (2.22)"], "largest move of a host atom, Å": 1.97, "distance from the site's middle, Å": 3.87, "its distance from the nearest site, which is Au's, Å": 1.39, "host atoms that moved over 1 Å": ["Au by 1.97 Å, to 0.64 Å from the nearest site, which is Al's"], "swelling of the crystal at a fixed number of sites, Å³, from the stress": -4.5, "Bader charge, e": -1.82, "host atoms' median Bader charges, e": {"Al": 1.91, "Au": -3.81}}, "search": {"starts": 8, "of which ended in this form": 1, "next lowest ends, in r²SCAN": [{"eV higher, in the large cell": 0.12, "nearest atoms": {"Al": 3}, "shortest distance, Å": 1.81}, {"eV higher, in the large cell": 1.09, "nearest atoms": {"Al": 2}, "shortest distance, Å": 1.78}]}, "doubts": ["Some of these results are doubtful; see the notes after them."], "notes_on_the_results": {"doubts": ["Spin–orbit coupling, which these values lack, raises the small cell's by 22%."]}}], "where it sits": {"about": "Each place's energy over the lowest one's, in eV, with any host atom that it replaces returned to the crystal. Vibrations are left out, and this doesn't say how much dissolves. Those of the lower pairs that have a displaced host atom are left out of all this, and can be the lowest near a bound. The energies depend on the host's chemical potentials, and are given at the two outer bounds, where one of its own point defects costs nothing. A compound that forms a second phase first can stop an eV or more short of either. A functional is left out if those defects lack it, or if in it they would form by themselves. A place that is lowest at both bounds is lowest at any composition, and otherwise these don't settle it.", "at the bound that is rich in Au": {"between the sites": {"r²SCAN": 0.0, "PBEsol": 0.0, "RPBE": 0.0}, "beside a vacancy on the Al site": {"r²SCAN": 1.21, "PBEsol": 1.17, "RPBE": 0.91}, "bound to a vacancy on the Au site": {"r²SCAN": 1.18, "PBEsol": 0.94, "RPBE": 0.91}}, "at the bound that is rich in Al": {"between the sites": {"r²SCAN": 0.66, "PBEsol": 0.81, "RPBE": 0.62}, "beside a vacancy on the Al site": {"r²SCAN": 2.8, "PBEsol": 2.85, "RPBE": 2.29}, "bound to a vacancy on the Au site": {"r²SCAN": 0.0, "PBEsol": 0.0, "RPBE": 0.0}}, "halfway between those": {"between the sites": {"r²SCAN": 0.0, "PBEsol": 0.0, "RPBE": 0.0}, "beside a vacancy on the Al site": {"r²SCAN": 1.68, "PBEsol": 1.6, "RPBE": 1.29}, "bound to a vacancy on the Au site": {"r²SCAN": 0.26, "PBEsol": 0.07, "RPBE": 0.14}}}, "series": ["The resistivity of O between the sites in conductors for wiring", "The resistivity of foreign atoms between the sites of AuAl2", "The resistivity of O in place of an atom in conductors for wiring", "The resistivity of foreign atoms on the Al site of AuAl2", "The resistivity of foreign atoms on the Au site of AuAl2", "The resistivity of O paired with a vacancy or a displaced atom in conductors for wiring"], "structures, in r²SCAN": {"crystal": {"primitive vectors, Å": [[0.0, 3.0062, 3.0062], [3.0062, 0.0, 3.0062], [3.0062, 3.0062, 0.0]], "atoms, Å": ["Al 1.5031 1.5031 1.5031", "Al 4.5093 4.5093 4.5093", "Au 0 0 0"], "supercell, in primitive vectors": [[4, 0, 0], [0, 4, 0], [0, 0, 4]]}, "O between the sites": {"place in the crystal, Å": [1.339, 1.339, 0.0], "nearest atoms, from there": ["O 0 0 0", "Al 0.378 0.378 1.644", "Al 0.378 0.378 -1.644", "Au -1.574 -1.574 0", "Au 1.902 1.902 0", "Al -2.901 0.135 -1.524", "Al -2.901 0.135 1.524", "Al 0.135 -2.901 -1.524", "Al 0.135 -2.901 1.524", "Al 0.199 3.242 1.508", "Al 0.199 3.242 -1.508", "Al 3.242 0.199 1.508", "Al 3.242 0.199 -1.508", "Au 1.662 -1.333 2.97", "Au -1.333 1.662 -2.97", "Au -1.333 1.662 2.97", "Au 1.662 -1.333 -2.97", "Al -2.927 -2.927 1.57", "Al -2.927 -2.927 -1.57", "Al -2.838 3.167 -1.486", "Al -2.838 3.167 1.486", "Al 3.167 -2.838 -1.486", "Al 3.167 -2.838 1.486", "Al 0.157 0.157 4.53", "Al 0.157 0.157 -4.53", "Au -4.353 1.659 0", "Au 1.659 -4.353 0"]}, "O beside a vacancy on the Al site": {"place in the crystal, Å": [1.503, 1.503, 1.503], "nearest atoms, from there": ["O 0.72 1.227 0.365", "Al 2.274 0.341 0.3", "Au -1.484 -1.479 -1.508", "Au -1.62 1.491 1.64", "Au 1.491 -1.642 1.623", "Al 0.067 2.861 0.084", "Al -0.008 -2.975 0.016", "Au 1.65 1.639 -1.858", "Al -2.986 -0.013 0.014", "Al 0.004 0 -3.044", "Al -0.025 -0.046 3.046", "Al -2.973 -2.978 0.014", "Al 2.987 -2.97 0.005", "Al -2.983 2.975 0.009", "Al 0.023 -2.981 -2.989", "Al -2.98 0.028 -2.994", "Al 2.985 -0.023 3.041", "Al -0.003 3.02 3.04", "Al -3.026 -0.088 3.056", "Al -0.061 -3.056 3.059", "Al 3.063 -0.058 -3.058", "Al -0.038 3.062 -3.101", "Al 3.069 3.106 -0.098", "Au 4.406 1.491 1.444", "Au -1.465 4.441 -1.475", "Au 1.502 4.503 1.475"]}, "O bound to a vacancy on the Au site": {"place in the crystal, Å": [0.0, 0.0, 0.0], "nearest atoms, from there": ["O 0.382 1.246 0.382", "Al -1.232 1.502 1.295", "Al 1.295 1.502 -1.232", "Al -1.437 -1.413 -1.437", "Al -1.435 -1.52 1.42", "Al 1.42 -1.52 -1.435", "Al 1.499 -1.577 1.499", "Al -1.661 1.534 -1.661", "Al 1.625 1.702 1.625", "Au -2.878 0.028 2.903", "Au 2.903 0.028 -2.878", "Au 2.955 -0.01 2.955", "Au -0.008 2.959 -2.961", "Au -2.961 2.959 -0.008", "Au -2.99 -2.994 -0.021", "Au -0.021 -2.994 -2.99", "Au -0.003 -3.024 2.994", "Au 2.994 -3.024 -0.003", "Au -3.041 -0.038 -3.041", "Au 3.062 3.062 0.009", "Au 0.009 3.062 3.062", "Al -4.485 -1.49 1.492", "Al 1.492 -1.49 -4.485"]}, "O at a vacancy of Au, near Au on the Al site": {"place of the site that lost its atom, Å": [1.503, 1.503, 1.503], "nearest atoms, from there": ["Au -0.338 -0.422 -0.338", "Au 1.534 1.543 -1.49", "Au -1.49 1.543 1.534", "Au 1.589 -1.477 1.589", "Al -2.872 0.024 -0.052", "Al -0.052 0.024 -2.872", "Al 0.135 -2.947 0.135", "Al 0.021 0.023 2.988", "Al 2.988 0.023 0.021", "Al 0.012 2.996 0.012", "O -1.917 -2.76 -1.917", "Al -2.792 -2.996 -0.28", "Al -0.28 -2.996 -2.792", "Al -2.988 -0.017 2.974", "Al 2.974 -0.017 -2.988", "Al 0.004 3.016 -2.993", "Al -2.993 3.016 0.004", "Al 3.01 3.005 0.038", "Al 0.038 3.005 3.01", "Al 0.014 -3.001 3.035", "Al 3.035 -3.001 0.014", "Al -3.03 0.087 -3.03", "Al 3.047 0.042 3.047", "Au -4.398 -1.532 1.364", "Au 1.364 -1.532 -4.398", "Au -1.489 -4.453 1.446", "Au 1.446 -4.453 -1.489", "Al -3.151 -3.227 -3.151", "Au -4.573 -4.573 -1.515", "Au -1.515 -4.573 -4.573"]}}, "run_times": ["r²SCAN relaxation of the perfect crystal in our DFT code (3 atoms): 7 s on 8 vCPUs (Intel Xeon).", "r²SCAN relaxations from several starts, without symmetry, in our DFT code, 5 runs (81 to 82 atoms): 427 to 2,482 s each on 16 vCPUs (AMD EPYC, AMD EPYC 9755, Intel Xeon, Intel Xeon 6975P-C).", "r²SCAN search for lower electronic states in our DFT code, 4 runs (81 to 82 atoms): 216 to 632 s each on 16 vCPUs (AMD EPYC, AMD EPYC 9R45, Intel Xeon, Intel Xeon 6975P-C).", "PBEsol stresses of the perfect crystal, for its volume, in our DFT code (3 atoms): 10 s on 8 vCPUs (AMD EPYC).", "PBEsol search for lower electronic states in our DFT code, 4 runs (81 to 82 atoms): 123 to 458 s each on 16 vCPUs (AMD EPYC, Intel Xeon, Intel Xeon 6975P-C, Intel Xeon Platinum 8488C).", "RPBE stresses of the perfect crystal, for its volume, in our DFT code (3 atoms): 10 s on 8 vCPUs (AMD EPYC).", "RPBE search for lower electronic states in our DFT code, 4 runs (81 to 82 atoms): 148 to 384 s each on 16 vCPUs (AMD EPYC, AMD EPYC 9755, Intel Xeon 6975P-C).", "r²SCAN relaxation in our DFT code, 3 runs (192 to 193 atoms): 332 to 767 s each on 16 vCPUs (AMD EPYC 9R45, Intel Xeon).", "r²SCAN residual resistivity in our DFT code, 10 runs (81 to 193 atoms): 138 to 941 s each on 16 vCPUs (AMD EPYC, AMD EPYC 9755, AMD EPYC 9R45, Intel Xeon, Intel Xeon 6975P-C).", "PBEsol residual resistivity in our DFT code, 4 runs (192 to 193 atoms): 335 to 1,161 s each on 16 vCPUs (AMD EPYC, AMD EPYC 9755, Intel Xeon, Intel Xeon 6975P-C).", "RPBE residual resistivity in our DFT code, 3 runs (192 to 193 atoms): 209 to 944 s each on 16 vCPUs (AMD EPYC, AMD EPYC 9755).", "LAK stresses of the perfect crystal, for its volume, in our DFT code (3 atoms): 8 s on 8 vCPUs (AMD EPYC).", "LAK residual resistivity in our DFT code, 4 runs (192 to 193 atoms): 455 to 1,081 s each on 16 vCPUs (AMD EPYC, AMD EPYC 9755, Intel Xeon).", "r²SCAN+SOC residual resistivity in our DFT code, in which at least one calculation stopped for want of memory, 4 runs: 93 to 1,883 s each on 16 vCPUs (AMD EPYC, Intel Xeon, Intel Xeon Platinum 8259CL).", "r²SCAN+SOC residual resistivity in our DFT code, 4 runs (81 to 82 atoms): 35 to 58 s each on one H100.", "r²SCAN single point on the perfect supercell in our DFT code, 2 runs (81 to 192 atoms): 22 to 33 s each on 16 vCPUs (AMD EPYC 9755, Intel Xeon).", "PBEsol single point on the perfect supercell in our DFT code (192 atoms): 74 s on 16 vCPUs (Intel Xeon).", "RPBE single point on the perfect supercell in our DFT code (192 atoms): 66 s on 16 vCPUs (Intel Xeon).", "r²SCAN stresses of the perfect crystal, for its volume, in our DFT code (3 atoms): 8 s on 8 vCPUs (AMD EPYC).", "r²SCAN relaxation in our DFT code, in which at least one calculation stopped for want of memory, 3 runs: 758 to 1,295 s each on 16 vCPUs (Intel Xeon).", "r²SCAN relaxation in our DFT code, 3 runs (192 atoms): 28 to 35 s each on one H100.", "RPBE residual resistivity in our DFT code, in which at least one calculation stopped for want of memory: 390 s on 16 vCPUs (Intel Xeon).", "RPBE residual resistivity in our DFT code (192 atoms): 23 s on one H100."]}